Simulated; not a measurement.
{"formula": "ZrTaAlC", "space_group": "P-3m1", "property": "orbital make-up of the electronic states", "method": {"name": "r²SCAN, with Löwdin's projections of the states", "program": "our DFT code", "known_error": "In our tests on 61 crystals, our DFT code and VASP agreed within 0.05 eV on a centre and 1 point on a share nine times in ten, but another choice of orbitals often changes a share by 10 to 60% of itself, and typically moves a centre by 0.1 eV, or by 0.3 for an early metal's d and 0.7 for a metal's p."}, "notes": ["Our DFT code projects the states on free atoms' orbitals, made orthogonal by Löwdin's method, and our own script averages over energy, so counts and shares are approximate.", "A shell's centre is the mean energy of the middle 80% of its filled states, over all its element's atoms, and its marks are the means around their 10% and 90% points. Its count includes its share of the bonds, so a formally empty shell has one too.", "Energies are from the Fermi level, and states are counted down to −17 eV. A shell may have gaps between its marks, so its centre is a mean and needn't be a level. Weight in a distant band can pull a mark far out, and the centre too.", "Densities of states are of both spins, and are converged to about 5%, except beside narrow peaks and in dips. Those at the Fermi level are averaged over about 0.1 eV, so beside a steep edge they take in its tail.", "The rest of the states lies in shells that aren't named, such as most elements' outer s, or in no orbital, as between the atoms. Most metals' empty p shells aren't projected on, so their neighbours' counts and shares take in part of that weight.", "These states are calculated without spin–orbit coupling, which would split Ta 5d."], "values": {"filled_shells": {"Zr 4d": {"electrons_per_atom": 2.9, "centre_eV": -2.42, "lower_mark_eV": -7.0, "upper_mark_eV": -0.6}, "Ta 5d": {"electrons_per_atom": 3.9, "centre_eV": -3.29, "lower_mark_eV": null, "upper_mark_eV": -0.7}, "Al 3p": {"electrons_per_atom": 2.2, "centre_eV": -2.64, "lower_mark_eV": -6.4, "upper_mark_eV": -0.9}, "C 2p": {"electrons_per_atom": 3.2, "centre_eV": -4.03, "lower_mark_eV": -6.3, "upper_mark_eV": -2.1}}, "states_at_the_fermi_level_per_eV_per_atom": 0.32, "mean_states_per_eV_per_atom_in_ranges_from_the_fermi_level": {"−1.5 to 0 eV": 0.51, "−0.3 to 0 eV": 0.3, "0 to 0.3 eV": 0.33, "0 to 1.5 eV": 0.36}, "shares_at_the_fermi_level_percent": {"Ta 5d": 54, "Zr 4d": 29, "Al 3p": 9, "C 2p": 3, "the rest": 5}, "states_at_the_fermi_level_per_eV_per_atom_of_its_element": {"Zr 4d": 0.38, "Ta 5d": 0.69, "Al 3p": 0.11, "C 2p": 0.035}}, "structure": {"cell": {"a": 3.195, "c": 14.226}, "sites": [["Zr", "2d", "1/3", "2/3", 0.0917], ["Ta", "2d", "1/3", "2/3", 0.4154], ["Al", "2d", "1/3", "2/3", 0.7401], ["C", "1a", 0, 0, 0], ["C", "1b", 0, 0, 0.5]], "relaxed_in": "r²SCAN", "starting_structure": "a calculated one from the Open Quantum Materials Database"}, "ground_state": {"method": "r²SCAN", "program": "our DFT code", "energy_above_hull_meV_per_atom": 102, "magnetic_order": "none"}, "notes_on_the_results": {"notes": ["Part of Ta 5d lies far down, among the s bands, which pull its lower mark down to −7.9 eV, so that isn't given as a value.", "Within 1.5 eV of the Fermi level the density of states, per eV and atom and averaged over about 0.1 eV, is highest (1.05) at −1.20 eV. It stays above half of that from −1.38 to −0.93 eV. Within 1.5 eV of the Fermi level it is lowest (0.24) at +0.75 eV."]}, "run_times": {"this_property": ["Our DFT code, r²SCAN single point with density of states (8 atoms, 507 k-points, 2,880-point k-mesh for the density of states): 15 s on 16 vCPUs (Intel Xeon)."]}}